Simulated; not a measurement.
{"material": "amorphous W₅₁Y₂₀P₁₇Al₁₂", "nominal_atomic_percent": {"Al": 12.0, "P": 17.0, "W": 51.0, "Y": 20.0}, "how_its_cells_were_made": "The learned potential PET-MAD-S 1.6 cooled 6 melts of about 100 atoms (starting temperature 2900 to 3300 K) at 32 to 36 K/ps, with its pressure corrected to DFT's, to 45% of their starting temperature, and then to 300 K in a few ps. VASP, in r²SCAN at one k-point, without spin, then relaxed each glass's atoms and volume at 0 K. So fast a quench leaves more disorder than a real glass has, and the composition may really crystallise or unmix.", "caution": "Some of these results are doubtful; see the notes after them.", "cells": 6, "density": {"method": "The volume that VASP's r²SCAN gave after the learned potential's quench.", "known_error": "Against 31 measured amorphous metals it was 3% high on average, and its root-mean-square error in a change was 9%.", "g_per_cm3": 10.7}, "resistivity": {"method": "Calculated by the Kubo–Greenwood formula, in r²SCAN without spin, by our plane-wave PAW DFT code, at 500 eV on a shifted 3×3×3 mesh. The formula's delta function is broadened to a half-width of 0.1 eV at 1/e of its height. The cells' conductivities are averaged over the axes and then over the cells. The structure is VASP's relaxed one, with no thermal motion, so the temperature enters only by the Fermi function. Spin–orbit coupling, localisation beyond the cell, and a real sample's impurities, voids and surfaces are left out.", "known_error": "It narrowly missed our bar on 93 measured amorphous metals with under 40% of Mn, Fe and Co. It was about 10% low on average, and the root-mean-square error of the logarithm was 26% (32% among films), against 53% for one constant. By a split made afterwards, the 71 that are based on transition metals give 21% against 28%, with 83% of clearly different pairs in the right order, where our bar is 85%. All ten that measure over 300 µΩ cm came out at 0.4 to 0.7 of that. Only one of the 93 held nitrogen, and none was a boride or phosphide of an early transition metal.", "numerical_tests": "In tests on other cells, a 4×4×4 mesh moved seven resistivities by −2 to +7%. In PBEsol, 200 atoms moved three glasses' by about 1%, and raised a better conductor's by 19%. Our own sum on VASP's matrix elements agreed within 3% in three cells, in r²SCAN and PBEsol.", "cautions": ["Some of these results are doubtful; see the notes after them."], "at_300_k_microohm_cm": 236.0, "its_standard_error_over_the_cells": 4.0, "by_cell_microohm_cm": {"1": 238.0, "2": 248.0, "3": 229.0, "4": 234.0, "5": 244.0, "6": 225.0}, "at_other_broadenings_microohm_cm": {"0.05 eV": 250.0, "0.2 eV": 226.0, "0.4 eV": 212.0}, "notes_on_the_results": {"cautions": ["In cells 1, 3, 5 and 6, the program found no broadening at which the conductivity is level at 300 K.", "The ten checked alloys that were calculated at over 200 µΩ cm came out at 0.5 to 1.4 of their measured values, and mostly too low."]}}, "thermal_conductivity": {"method": "The electrons' part is from the same Kubo–Greenwood sums, in r²SCAN without spin, by our plane-wave PAW DFT code. The vibrations' part is by the harmonic theory of Allen and Feldman, in r²SCAN without spin, by our plane-wave PAW DFT code. That relaxed the atoms of cells 1 and 2 again, and found the force constants by perturbation theory, at 500 eV and Γ with the levels smeared by 0.2 eV. They were interpolated to 4×4×4 wavevectors, and the theory's delta function was given a standard deviation of 0.49 to 0.51 meV. The structure is frozen at every temperature. Anharmonicity and the long free paths of sound waves are left out.", "known_error": "It failed our check on 17 totals from laboratories, with a root-mean-square error of the logarithm of 44%, against 42% for a guess from one resistivity for all. Without one paper's three Fe–Sn films, whose values are indirect, those are 27 and 39%. By a split made afterwards, the seven non-magnetic ones, all bulk glasses of Zr or Pd, give 9 and 15%, but are too few to judge by. The electrons' part has the resistivity's error. In five non-magnetic glasses the vibrations' part was 0.4 to 0.8 of what the measured total leaves after the Wiedemann–Franz law. Only room temperature was compared.", "total_at_300_k_w_per_m_k": 3.54, "electrons_part_at_300_k_w_per_m_k": 3.14, "their_lorenz_number_v2_per_k2": 2.47e-08, "vibrations_part_at_300_k_w_per_m_k": 0.4, "total_by_temperature_w_per_m_k": {"100 K": 1.37, "150 K": 1.93, "200 K": 2.47, "250 K": 3.0, "300 K": 3.54, "400 K": 4.64, "500 K": 5.75, "600 K": 6.89}}, "thermopower": {"method": "The same Kubo–Greenwood sums, in r²SCAN without spin, by our plane-wave PAW DFT code.", "known_error": "It isn't converged in the mesh or the broadening, and halving or doubling that flipped its sign in about a third of 270 alloys. In three papers' nine glasses, eight of them based on Ca or Ga, its sign was right, and its root-mean-square error was 4 µV/K, against 6 for guessing zero. It didn't follow their changes with composition.", "at_300_k_microvolt_per_k": -2.2, "its_standard_error_over_the_cells": 2.0, "at_other_broadenings_microvolt_per_k": {"0.05 eV": -2.3, "0.2 eV": -1.4}}, "density_of_states": {"method": "Our sums over the same levels, in r²SCAN without spin, by our plane-wave PAW DFT code, each broadened by exp(−x²/s²) with s = 0.15 eV, and counting both spins.", "known_error": "It wasn't checked against measurements. A measured Sommerfeld coefficient is larger than the bare one, by the electrons' coupling to vibrations and spins.", "at_the_fermi_level_per_ev_and_atom": 0.56, "bare_sommerfeld_coefficient_mj_per_k2_and_mole_of_atoms": 1.3, "by_depth_below_the_fermi_level_per_ev_and_atom": {"0.5 eV": 0.65, "1 eV": 0.73, "1.5 eV": 0.8, "2 eV": 0.87, "2.5 eV": 0.88, "3 eV": 0.85, "3.5 eV": 0.75, "4 eV": 0.64, "4.5 eV": 0.58, "5 eV": 0.52, "5.5 eV": 0.45, "6 eV": 0.38, "6.5 eV": 0.23, "7 eV": 0.18, "7.5 eV": 0.14, "8 eV": 0.09}}, "thermodynamics": {"method": "Our harmonic sums over the modes of cells 1 and 2, in r²SCAN without spin, by our plane-wave PAW DFT code, at constant volume and with no part for electrons or spins.", "known_error": "They weren't checked against measurements. They leave out anharmonicity, expansion, the glass transition and the configurational entropy.", "heat_capacity_j_per_g_k": {"100 K": 0.129, "150 K": 0.161, "200 K": 0.178, "250 K": 0.187, "300 K": 0.193, "400 K": 0.199, "500 K": 0.202, "600 K": 0.204}, "vibrational_entropy_at_300_k_j_per_k_and_mole_of_atoms": 34.0, "zero_point_energy_mev_per_atom": 32.9}, "notes_on_the_results": {"caution": ["Some or all of this alloy's cells have partly unmixed, into domains about as wide as a cell. So the values can depend on the cell's size, and needn't be a uniform glass's."]}, "run_times": ["r²SCAN ground state and Kubo–Greenwood sums in our DFT code, 6 runs (98 to 102 atoms): 218 to 286 s each on 16 vCPUs (AMD EPYC).", "r²SCAN relaxation, perturbation theory and Allen–Feldman sums in our DFT code, 2 runs (98 to 102 atoms): 664 to 2,567 s each on 16 vCPUs (AMD EPYC)."]}